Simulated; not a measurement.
{"formula": "LiAgCaI4", "space_group": "Imma", "property": "orbital make-up of the electronic states", "method": {"name": "r²SCAN+rVV10, with Löwdin's projections of the states", "program": "our DFT code", "known_error": "In our tests on 61 crystals, our DFT code and VASP agreed within 0.05 eV on a centre and 1 point on a share nine times in ten, but another choice of orbitals often changes a share by 10 to 60% of itself, and typically moves a centre by 0.1 eV, or by 0.3 for an early metal's d and 0.7 for a metal's p."}, "notes": ["Our DFT code projects the states on free atoms' orbitals, made orthogonal by Löwdin's method, and our own script averages over energy, so counts and shares are approximate.", "A shell's centre is the mean energy of the middle 80% of its filled states, over all its element's atoms, and its marks are the means around their 10% and 90% points. Its count includes its share of the bonds, so a formally empty shell has one too.", "Energies are from the valence-band top, and states are counted down to −12 eV, or −17 for I 5p. A shell may have gaps between its marks, so its centre is a mean and needn't be a level. Weight in a distant band can pull a mark far out, and the centre too.", "The shares of the highest filled and the lowest empty state are means over any states that are degenerate with them. Those within 0.3 eV can differ, since a flatter band nearby can outweigh that state.", "The empty d shell of Ca is projected on for the shares, and not for the counts.", "The d shell of Ca is wide enough to take in part of the neighbours' states, so its weight in the filled states can be too high.", "These states are calculated without spin–orbit coupling, which would split I 5p.", "The remaining notes are on the crystal's structure and ground state.", "r²SCAN+rVV10 puts Cu's and Ag's filled d levels too high, so such a compound's gap is typically 1 to 2 eV too narrow, and can close.", "With spin–orbit coupling a gap in r²SCAN+rVV10 is usually too narrow, so it needn't be nearer the real one than the gap without."], "caution": "Some of these results are doubtful; see the notes after them.", "values": {"filled_shells": {"Ag 4d": {"electrons_per_atom": 10.0, "centre_eV": -2.5, "lower_mark_eV": -3.3, "upper_mark_eV": -0.8}, "I 5p": {"electrons_per_atom": 5.6, "centre_eV": -1.67, "lower_mark_eV": -3.2, "upper_mark_eV": -0.5}}, "shares_within_0.3_eV_of_the_valence_band_top_percent": {"I 5p": 80, "Ag 4d": 17, "Ca 3d": 1, "the rest": 2}, "shares_within_0.3_eV_of_the_conduction_band_bottom_percent": {"Ca 3d": 32, "I 5p": 5, "the rest": 63}, "shares_of_the_highest_filled_state_percent": {"I 5p": 82, "Ag 4d": 17, "the rest": 1}, "shares_of_the_lowest_empty_state_percent": {"Ca 3d": 29, "I 5p": 2, "the rest": 68}}, "structure": {"cell": {"a": 8.685, "b": 8.997, "c": 12.446}, "sites": [["Li", "4c", 0.25, 0.25, 0.25], ["Ag", "4e", 0, 0.25, 0.6493], ["Ca", "4a", 0, 0, 0], ["I", "8h", 0, 0.0247, 0.248], ["I", "8i", 0.2491, 0.25, 0.0036]], "relaxed_in": "r²SCAN+rVV10", "starting_structure": "a calculated one from the Alexandria database"}, "ground_state": {"method": "r²SCAN+rVV10", "program": "our DFT code", "energy_above_hull_meV_per_atom": 17, "magnetic_order": "none"}, "notes_on_the_results": {"notes": ["The rest of the states lies in shells that aren't named, such as most elements' outer s, or in no orbital, as between the atoms. At the conduction-band bottom it is so large that the named shells are a poor description. Most metals' empty p shells aren't projected on, so their neighbours' counts and shares take in part of that weight."]}, "run_times": {"this_property": ["Our DFT code, r²SCAN+rVV10 single point with density of states, 2 runs (14 atoms, 4×4×4 k-mesh, 9×9×9 k-mesh for the density of states): 29 to 73 s each on 16 vCPUs.", "Of these, the runs added for the analysis of the shells (methods run: r²SCAN+rVV10) used 7.7 vCPU-minutes.", "Of these, the runs added for the analysis of the band edges (methods run: r²SCAN+rVV10) used 19 vCPU-minutes.", "A calculation may also rest on runs that weren't added for it."]}}